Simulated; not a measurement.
{"what": "Modifying a surface, as before an etch: added F, on bare Si(111), with adatoms and rest atoms (2×2)", "coverage": "6 F atoms in the cell, which is 3.9 per nm², or 1/2 for each (1×1) cell of the unreconstructed face", "series": "The coverage changes, through 2, 4, 6, 8, 12, 16, 18, 24 and 30 in the cell.", "method": "Plane-wave PAW DFT in our DFT code, with a smooth cutoff centred on 570 eV, a Γ-centred 3×3 mesh, a dipole correction, and Gaussian smearing of 0.02 eV, extrapolated to zero. Slabs and gases were relaxed in r²SCAN+rVV10. RPBE, rev-vdW-DF2 and HSE06 are single points on the r²SCAN+rVV10 structures and lattice, and of those only rev-vdW-DF2 has dispersion. The cell keeps the untreated lattice, so a modified layer can be strained. Energies have no zero-point, thermal or spin–orbit terms, and none is a barrier. Each slab's energy had a search for lower electronic states, spin-polarised ones included (a lighter one in HSE06). Each gas is the lowest of a few shapes, in each functional's own lowest spin, which needn't be the measured ground state.", "starting_surface": "H₁₂Si₇₅, over 153.5 Å². The slab was cut from the bulk crystal, with 3 bilayers, adatoms on T4 sites and an H-capped back. The lowest bilayer and its H are held. The (2×2) pattern is a model of the real face's larger 7×7 reconstruction.", "search": "Basin hopping with short anneals, on the learned potentials PET-MAD-XS and PET-MAD-S (1.6), which have no spin, tried 6,269 structures, with the added atoms on the surface, in its bonds and beneath it. From the lowest, 200 more were tried on another learned potential. The lowest structures at a neighbouring coverage (after a further search) and with other added elements were also tried here, first on a learned potential. The structure shown was missed by this coverage's own search, and made from the lowest with another element in the added one's place. The surface's own atoms could move, but none was added or lost. A structure didn't count if a molecule had come off, if two like added atoms had bonded, if one lay among the held atoms, or if it stood over 6 Å above the starting top. DFT calculated 21 of them and relaxed 5, with PET-MAD-S choosing the optimiser's steps. The lowest in this cell needn't be the real surface's form, nor one that it can reach.", "known_errors": "This kind's check against measurements passed for structures, and missed for energies and levels. In r²SCAN+rVV10, 25 bond lengths of adatoms on metals, Si and Ge were off by a mean 1.3% (0.03 Å), and the commonest site was right in all 30 layers, though for I on Ni(100) the lowest structure was a rebuilt one, and not the measured overlayer. It overbound H, O, Cl and I on metals by a mean 12% of the bond to the free atom (0.41 eV in 14 cases, against a mark of 8%), and by 28% in the four with a halogen. On those 14, rev-vdW-DF2 erred by 12% and RPBE by 5%. They take the lowest calculated coverage, which can be below the measured one. In r²SCAN+rVV10, eight changes of a work function, ionisation energy or electron affinity were off by a mean 38% (0.51 eV, against a mark of 25%), and 11 of 12 measured signs were right. The largest error was 87% (2.6 eV), for O on diamond, where the search found a rebuilt layer that the real surface needn't have. No binding energy was checked on a semiconductor. Against nine measured enthalpies of reactions among main-group gases, the bare electronic energies were off by a mean 2% (0.16 eV) in r²SCAN+rVV10, 8% in RPBE, 5% in rev-vdW-DF2 and 2% in HSE06. Against four of tungsten's fluorides, which also lack spin–orbit coupling, r²SCAN+rVV10 overbound by a mean 7% (0.9 eV). Removal energies haven't been checked against measurements, and aren't etch rates. They can jump by several eV between coverages, with how well the hole heals. Of about 1,600 whose remaining atoms another calculation also reached, a fifth were over 10% lower with the rest in its lowest known form. RPBE's removal energies can be far below the others'. In one test each on Si, TiN and HfO₂, relaxing the slabs in RPBE at its own volume raised them by 1, 5 and 19% (up to 0.65 eV), which closed under a fifth of that difference. A second search, twice as hard and from another seed, ended over 0.05 eV a cell above or below the first in 3 of 78 plain overlayers, and in 33 of 76 rebuilt layers. Those 33 differed by a median 3% of the mean reaction energy (0.04 eV), and four by over 10%. On the same structures and one k-point, VASP differed from our DFT code by a mean 0.7% in both 173 reaction energies (0.01 eV) and 100 removal energies (0.03 eV). Lower structures can still have been missed. A rebuilt layer's shift of levels depends on the structure that its search ended in, which all the methods share. In 76 such layers a second search moved it by a mean 22% (0.24 eV) in r²SCAN+rVV10, and by up to 2 eV, with a change of sign. It moved 78 plain overlayers' shifts by a mean 4%, and seven of those by 0.05 to 0.5 eV.", "lowest_structure_in_r²SCAN+rVV10": "Back bonds broken in the cell: 6. Added atoms that lie beneath a neighbour: 0. Atoms other than H, N, O, S and halogens that lie over 1.2 Å from the starting places that they best match: 2 Si (up to 3.8 Å). New bonds among the surface's own atoms: 4 Si–Si.", "reaction_energies_eV (negative is downhill)": [{"reaction": "1/2 F₂(g) → F(surface)", "mean_from_the_starting_surface": {"r²SCAN+rVV10": -4.93, "RPBE": -4.48, "rev-vdW-DF2": -4.65, "HSE06": -4.91}, "methods_on_its_sign": "they agree", "mean_from_4_to_6_in_the_cell": {"r²SCAN+rVV10": -4.9, "RPBE": -4.5, "rev-vdW-DF2": -4.67, "HSE06": -4.9}}, {"reaction": "F(g) → F(surface)", "mean_from_the_starting_surface": {"r²SCAN+rVV10": -5.79, "RPBE": -5.45, "rev-vdW-DF2": -5.82, "HSE06": -5.68}, "methods_on_its_sign": "they agree"}, {"reaction": "HF(g) → F(surface) + 1/2 H₂(g)", "mean_from_the_starting_surface": {"r²SCAN+rVV10": -2.11, "RPBE": -1.78, "rev-vdW-DF2": -1.93, "HSE06": -2.0}, "methods_on_its_sign": "they agree"}], "taking_off_an_atom": {"about": "The energy to take one atom of the surface into the gas, alone or with ligands from within 5 Å. PET-MAD-S ranked up to 12 unlike atoms that have enough within that reach, mostly with only their own and the nearest others, and DFT relaxed what the easiest of those left behind. That had no further search, so each value is an upper bound on its reaction's energy in this cell. A lone atom was taken from a modified site. Bonds and moves are net changes, since a like atom can drop into the hole. Only these products were tried.", "from_this_surface": [{"leaves_as": "SiF(g)", "its_unpaired_electrons_in_r²SCAN+rVV10": 1, "energy_eV": {"r²SCAN+rVV10": 4.72, "RPBE": 4.32, "rev-vdW-DF2": 4.64, "HSE06": 4.62}, "methods_on_the_sign": "they agree", "bonds_cut": {"Si–Si": 3}, "its_ligands": "It had 1 of its 1 ligand already.", "atoms_tried": 7, "largest_move_of_the_rest_Å": 0.48}, {"leaves_as": "SiF₂(g)", "its_unpaired_electrons_in_r²SCAN+rVV10": 0, "energy_eV": {"r²SCAN+rVV10": 3.87, "RPBE": 3.44, "rev-vdW-DF2": 3.77, "HSE06": 3.77}, "methods_on_the_sign": "they agree", "bonds_cut": {"Si–Si": 3, "Si–F": 1}, "its_ligands": "It had 1 of its 2 ligands, and took 1 from other atoms.", "atoms_tried": 5, "largest_move_of_the_rest_Å": 0.48}], "from_the_starting_surface": [{"leaves_as": "Si(g)", "its_unpaired_electrons_in_r²SCAN+rVV10": 2, "energy_eV": {"r²SCAN+rVV10": 5.23, "RPBE": 4.85, "rev-vdW-DF2": 5.2, "HSE06": 5.11}, "methods_on_the_sign": "they agree", "bonds_cut": {"Si–Si": 4}, "atoms_tried": 5, "largest_move_of_the_rest_Å": 0.53}]}, "the_modified_layer": {"about": "All in r²SCAN+rVV10, as means over each group. For the surface's own atoms, two numbers are the values before and after the modification. Bonds are judged by distance. A back bond joins two of the starting surface's atoms, other than H and terminal groups, and counts as broken once it's 25% longer or another atom has gone into it. ICOHP (more negative for a stronger covalent bond, and not a bond energy) and the bond order ICOBI come from our DFT code's own, still provisional projection, and compare only between bonds of the same elements. Bader's charges are left out where their basins are in doubt. Löwdin's depend on the projection, and show only trends.", "added_atoms": [{"atoms": "6 F, bonded to 1 Si", "height_over_those_Å": 1.6, "Bader_charge_e": -0.88, "Löwdin_charge_e": -0.46, "F–Si": {"length_Å": 1.604, "ICOHP_eV": -7.97, "ICOBI": 0.65}}], "lowest_and_highest_added_atom_over_the_starting_top_Å": [0.49, 1.83], "mean_distance_to_the_nearest_like_added_atom_Å": {"F": 4.23}, "the_surface's_atoms": [{"atoms": "6 Si, bonded to 1 F of the added atoms", "rise_Å": 0.1, "Bader_charge_e": [0.08, 0.91], "change_of_Löwdin_charge_e": 0.66, "back_bonds_an_atom": {"before": 3.8, "kept": 2.5, "broken": 1.3, "new": {"Si": 0.7}}, "kept_back_bonds": {"to": "Si", "length_Å": [2.413, 2.41], "ICOHP_eV": [-4.73, -5.01], "ICOBI": [0.856, 0.833]}}], "broken_back_bonds_in_the_cell": 6}, "levels_eV": {"about": "The edges are the highest filled and lowest empty levels on the mesh, from the vacuum over the top face. The whole slab's are often states of its untreated back, so the upper half's take only levels with a third or more of their weight above about the starting slab's middle, and can jump by 1 eV or more as a level crosses that share. They are a thin slab's, which may be surface states, and aren't the bulk's ionisation energy or electron affinity.", "edges": {"r²SCAN+rVV10": {"before": {"whole_slab": [-5.07, -4.35], "upper_half": [-5.07, -4.35]}, "after": {"whole_slab": [-5.83, -4.63], "upper_half": [-5.83, -4.63]}}, "HSE06": {"before": {"whole_slab": [-5.21, -4.15], "upper_half": [-5.21, -4.15]}, "after": {"whole_slab": [-6.12, -4.51], "upper_half": [-6.12, -4.51]}}}, "rise_of_the_vacuum_level_over_the_held_atoms'_potential": {"r²SCAN+rVV10": 0.66, "RPBE": 0.66, "rev-vdW-DF2": 0.7, "HSE06": 0.78}}, "other_structures": {"others_that_r²SCAN+rVV10_relaxed_to_within_0.01_to_0.2_eV_a_cell": 0, "some_with_other_sites_or_bonds (which needn't be the next lowest)": [{"r²SCAN+rVV10_energy_above_this_one_eV_a_cell": 0.48, "added_atoms": "6 F bonded to 1 Si. Broken bonds of the surface's own: 0."}, {"r²SCAN+rVV10_energy_above_this_one_eV_a_cell": 0.67, "added_atoms": "6 F bonded to 1 Si. Broken bonds of the surface's own: 2. New ones: 1."}]}, "structure": {"about": "Relaxed in r²SCAN+rVV10, in Cartesian Å, and without its 60 deepest atoms.", "cell": [[13.315, 0.0, 0.0], [-6.657, 11.531, 0.0], [0.0, 0.0, 29.0]], "added": ["F 1.12 1.94 13.56", "F 7.78 1.90 13.56", "F -2.24 7.69 13.56", "F 5.53 9.57 12.22", "F 5.53 5.81 12.22", "F 2.26 7.69 12.22"], "others": ["Si 1.12 1.94 11.96", "Si 7.78 1.90 11.96", "Si -2.24 7.69 11.96", "Si 5.55 9.62 10.61", "Si 5.55 5.76 10.61", "Si 2.21 7.69 10.61", "Si -0.86 1.96 10.57", "Si 5.79 1.88 10.57", "Si -1.27 9.42 10.57", "Si -4.23 7.69 10.57", "Si -1.27 5.96 10.57", "Si 8.77 0.18 10.57", "Si 2.12 3.66 10.57", "Si 2.13 0.23 10.57", "Si 8.79 3.61 10.57", "Si 4.44 0.00 9.98", "Si -2.22 3.84 9.98", "Si -5.49 9.66 9.93", "Si 7.83 5.71 9.93", "Si 1.03 9.64 9.93", "Si 1.03 5.74 9.93", "Si 4.45 3.76 9.93", "Si 11.11 0.08 9.93", "Si 4.44 7.69 9.81", "Si 1.12 1.94 9.32", "Si 7.78 1.90 9.32", "Si -2.24 7.69 9.32"]}, "run_times": ["r²SCAN+rVV10 relaxation of the starting surface in our DFT code, with other functionals' single points (87 atoms): 509 s on 16 vCPUs (AMD EPYC).", "r²SCAN+rVV10 relaxations of a gas in our DFT code, with other functionals' single points, 7 runs (1 to 3 atoms): 29 to 1,851 s each on 8 vCPUs (AMD EPYC).", "r²SCAN+rVV10 relaxations with the treatment undone, in our DFT code (87 atoms): 592 s on 16 vCPUs (AMD EPYC 9755).", "r²SCAN+rVV10 relaxations of the surfaces that products leave behind, in our DFT code, with other functionals' single points, 2 runs (86 to 90 atoms): 1,273 to 9,655 s each on 16 vCPUs (AMD EPYC, Intel Xeon 6975P-C).", "HSE06 single points in our DFT code, from r²SCAN+rVV10's states, 2 runs (87 to 93 atoms): 68 to 99 s each on one H100.", "basin hopping on the learned potentials PET-MAD-XS and PET-MAD-S (1.6), 4 runs (93 atoms): 699 to 1,534 s each on 16 vCPUs (AMD EPYC, Intel Xeon).", "random changes to structures, with no calculation: 7 s on 4 vCPUs (AMD EPYC).", "relaxations with a learned potential, and not DFT, 6 runs (93 atoms): 1 to 22 s each on one shared H100.", "r²SCAN+rVV10 relaxations of a coverage's candidates in our DFT code, with other functionals' single points, 2 runs (93 atoms): 1,093 to 3,251 s each on 16 vCPUs (AMD EPYC 9755, Intel Xeon).", "a look for atoms to remove, on the learned potential PET-MAD-S (1.6): 56 s on 16 vCPUs (Intel Xeon)."]}